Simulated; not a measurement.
{"formula": "Ca4ZrTa3N8", "space_group": "R-3m", "property": "plasma frequency and Fermi velocity", "method": {"name": "r²SCAN", "program": "The DFT code and BoltzTraP2 26.3.1", "known_error": "In our tests on 28 metals, its plasma frequencies missed the measured ones by 13% in the median and were mostly too high, most of all in the magnets Fe and FeSn, at 1.7 and 2.6 times the measured."}, "notes": ["BoltzTraP2 interpolated the bands from 146 irreducible k-points. The sums over the Fermi surface are at 300 K, without spin–orbit coupling. The plasma frequency is Drude's, unscreened. All electrons are taken to have one mean free path λ, which isn't calculated. Correlations that make electrons heavier are left out."], "structure": {"cell": {"a": 6.397, "c": 16.653}, "sites": [["Ca", "3a", 0, 0, 0], ["Ca", "9e", 0.5, 0, 0], ["Zr", "3b", 0, 0, 0.5], ["Ta", "9d", 0.5, 0, 0.5], ["N", "6c", 0, 0, 0.2374], ["N", "18h", 0.1621, 0.8379, 0.0958]], "relaxed_in": "r²SCAN", "starting_structure": "a calculated one from the Alexandria database"}, "values": {"plasma_frequency_eV": 4.65, "rms_fermi_velocity_1e5_m_per_s": 6.19, "resistivity_times_mean_free_path_1e-16_ohm_m2": 14.8, "lowest_plasma_frequency_eV": 3.73, "highest_plasma_frequency_eV": 5.05, "resistivity_times_mean_free_path_along_best_axis_1e-16_ohm_m2": 12.8, "resistivity_times_mean_free_path_along_worst_axis_1e-16_ohm_m2": 21.5}, "ground_state": {"method": "r²SCAN", "program": "dft", "energy_above_hull_meV_per_atom": 13, "magnetic_order": "none"}, "notes_on_the_results": {"notes": ["The plasma frequency is 5.05 eV in the ab plane and 3.73 along c, with a root mean square of 4.65. On their own k-mesh, these sums have 0.27 states per eV and atom at the Fermi level.", "The resistivity times λ is 12.8 × 10⁻¹⁶ Ω m² in the ab plane and 21.5 along c, with a harmonic mean of 14.8."]}, "run_times": {"this_property": ["r²SCAN single point with band energies, 3 runs (16 atoms, 6×6×6 k-mesh): from 8 s (bands at 49 k-points) to 33 s (bands at 320 k-points) on 16 vCPUs (AMD EPYC), summing to 53 s.", "BoltzTraP2, band interpolation and Boltzmann transport, 2 runs (16 atoms, 5 bands): 5 s (49 irreducible k-points) and 5 s (146 irreducible k-points) on 4 vCPUs (AMD EPYC).", "Together these used 15 vCPU-minutes."]}}